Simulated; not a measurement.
{"formula": "Al0.633Rh0.367P", "space_group": "F-43m", "property": "random alloy", "of": {"alloy": "Al1-xRhxP", "x": 0.367}, "method": {"name": "r²SCAN on a special quasirandom cell of 60 atoms, at 0 K and without the entropy of mixing", "program": "The DFT code, and icet 4.0 for the arrangement", "known_error": "We have no test on such alloys, and in our tests on eight alloys of two metals, the mixing energy missed the measured or fitted one by 17 meV per atom on average, and by 48 in Cu–Au."}, "notes": ["The distances are means over each shared site's 4 nearest atoms.", "The formation energy is relative to fcc Al, fcc Rh and black P (measured enthalpies usually start from red P or else from white P, which lies higher)."], "caution": "Some of these results are doubtful; see the notes after them.", "structure": {"cell": {"a": 5.377}, "sites": [[{"Al": 0.633, "Rh": 0.367}, "4a", 0, 0, 0], ["P", "4c", 0.25, 0.25, 0.25]], "relaxed_in": "r²SCAN", "starting_structure": "one between the relaxed AlP and RhP, both begun in the structure of AlP, which is a measured one from the Crystallography Open Database"}, "values": {"mixing_energy_meV_per_atom": 163.1, "interaction_parameter_eV_per_shared_site": 1.405, "formation_energy_eV_per_atom": -0.494, "density_g_per_cm3": 3.67, "volume_Å3_per_atom": 19.43, "volume_above_vegards_law_percent": -0.2, "mean_nearest_neighbour_distances_Å": {"Al–P": 2.37, "Rh–P": 2.28}}, "ground_state": {"method": "r²SCAN", "program": "dft", "energy_above_hull_meV_per_atom": 301}, "notes_on_the_results": {"notes": ["The cell has no gap in r²SCAN, so HSE06 wasn't run.", "By a learned potential, RhP would distort in this structure and gain 99 meV per atom. Its energy and volume leave that out, while the alloy's cell was free to distort, so the mixing energy may be too low, and the departure from Vegard's law may be the distortion's.", "Among measured and predicted phases the hull is of AlP (F-43m), RhP2 (P2_1/c) and RhAl (Pm-3m), and lies 138 meV per atom below the end members in this structure, from which the mixing energy is taken.", "The mixing energy takes the end members on the cell's own k-points, and would be 163.0 meV per atom with them on their usual meshes. In our tests on small cells of metals, the k-points left errors of up to 4 meV per atom in the mixing energy.", "Neither end member was found to have moments, and the cell was calculated without spin. Another cell, which was started with parallel spins on Rh, gave a mixing energy of 163.1 meV per atom, at x = 0.367.", "The structure is the supercell's average, in AlP's symmetry, and the atoms lie up to 0.29 Å from its sites. A learned potential took the relaxation's first steps, and DFT finished it."]}, "run_times": {"this_property": ["The learned potential PET-MAD, first guess at the structure, which DFT may not use, 2 runs (2 atoms): 13 to 14 s each on 4 vCPUs (AMD EPYC).", "r²SCAN single point, 2 runs (2 atoms): 3 s (6×6×6 k-mesh, spin-polarised) and 4 s (1,024 k-points) on 4 vCPUs (Intel Xeon).", "r²SCAN relaxation (2 atoms, 6×6×6 k-mesh, 4 steps): 3 s on 4 vCPUs (Intel Xeon).", "r²SCAN single point with band energies, 4 runs (2 atoms, 6×6×6 k-mesh): from 3 s (bands at 27 k-points) to 4 s (bands at 68 k-points) on 4 vCPUs (Intel Xeon), summing to 13 s.", "r²SCAN single point, 7 runs (2 atoms): from 4 s (12×12×12 k-mesh, spin-polarised, light settings) to 16 s (2,880 k-points) on 4 vCPUs (AMD EPYC), summing to 55 s.", "r²SCAN single point, 2 runs (60 atoms, 96 k-points): 2.1 min each on 16 vCPUs (AMD EPYC).", "r²SCAN relaxation, 4 runs (2 atoms): from 6 s (1,024 k-points, 2 steps) to 9 s (14×14×14 k-mesh, 4 steps) on 4 vCPUs (AMD EPYC), summing to 30 s.", "r²SCAN relaxation, 3 runs (60 atoms, 48 k-points, 6 steps): from 2.4 min to 5.5 min (spin-polarised) on 16 vCPUs (AMD EPYC), summing to 13 min.", "r²SCAN single point with band energies (2 atoms, 11×11×11 k-mesh, bands at 199 k-points): 5 s on 4 vCPUs (AMD EPYC).", "The learned potential PET-OMat, relaxations of the shaken end members, with the choice of their supercell (60 atoms): 1.7 min on 4 vCPUs (AMD EPYC).", "icet and the learned potential PET-OMat, search for a special quasirandom structure, and its relaxation to start DFT from (60 atoms): 98 s on 4 vCPUs (AMD EPYC).", "r²SCAN relaxation, unconverged, 2 runs (60 atoms, 48 k-points, 6 steps): 2.7 min and 8.9 min (spin-polarised) on 16 vCPUs (AMD EPYC).", "Together these used 8.0 vCPU-hours.", "Its runs, timed or not, include those on its pure end members."]}}